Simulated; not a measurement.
{"formula": "Mg2RhIrSn4", "space_group": "Amm2", "property": "electric field gradients and quadrupole couplings", "method": {"name": "r²SCAN", "program": "dft", "known_error": "These runs use's own PAW data, which differ from the ground state's."}, "notes": ["The gradients are for atoms at rest. Vzz is the tensor's principal value of largest size. A coupling is the size of eQVzz/h, for the isotope's tabulated quadrupole moment Q (Stone, IAEA, INDC(NDS)-0833, 2021). A site's number counts its element's sites in the structure's order.", "Spin–orbit coupling is left out, which can move the gradients at and beside Ir and Sn. In our tests it moved some heavy elements' by next to nothing, and Bi's in Bi₂Se₃ by over half.", "The remaining notes are on the crystal's structure and ground state.", "r²SCAN puts grey tin, the reference for Sn, about 0.1 eV per atom too far below white tin, the metal (against the real difference in Mehl et al., arXiv:2010.07168). So a metal's formation energy can be about 0.1 eV too high for each Sn atom, as our fit to measured intermetallics also finds, with a wide scatter. That changes its energy above the hull only where elemental Sn is a competing phase."], "caution": "Some of these results are doubtful; see the notes after them.", "values": {"sites": {"Mg1": {"Vzz_1e21_V_per_m2": -2.36, "asymmetry": 0.92, "isotope": "25Mg", "quadrupole_coupling_size_MHz": 11.4, "highest_NQR_line_MHz": 3.05}, "Mg2": {"Vzz_1e21_V_per_m2": 2.58, "asymmetry": 1.0, "isotope": "25Mg", "quadrupole_coupling_size_MHz": 12.4, "highest_NQR_line_MHz": 3.29}, "Rh": {"Vzz_1e21_V_per_m2": -1.9, "asymmetry": 0.92}, "Ir": {"Vzz_1e21_V_per_m2": -3.8, "asymmetry": 0.1, "Vzz_axis": "along a", "isotope": "191Ir", "quadrupole_coupling_size_MHz": 75.0, "highest_NQR_line_MHz": 37.5}, "Sn1": {"Vzz_1e21_V_per_m2": 11.7, "asymmetry": 0.16}, "Sn2": {"Vzz_1e21_V_per_m2": 13.1, "asymmetry": 0.19}}}, "structure": {"cell": {"a": 8.13, "b": 4.069, "c": 9.849}, "sites": [["Mg", "2a", 0, 0, 0], ["Mg", "2b", 0.5, 0, 0.1363], ["Rh", "2a", 0, 0, 0.284], ["Ir", "2b", 0.5, 0, 0.8507], ["Sn", "4c", 0.2031, 0, 0.7098], ["Sn", "4c", 0.2955, 0, 0.4246]], "relaxed_in": "r²SCAN", "starting_structure": "a calculated one from the Open Quantum Materials Database"}, "ground_state": {"method": "r²SCAN", "program": "dft", "energy_above_hull_meV_per_atom": 7, "magnetic_order": "none"}, "notes_on_the_results": {"notes": ["By Löwdin's projections in the DFT code, Ir's d orbitals hold 8.34 electrons, and dxy + dx²−y² − (dxz + dyz)/2 − dz² is +0.16, with z along the axis of Vzz. These counts move charge from anions to cations, so they compare only between sites with like neighbours, and to about 0.03 electron. A positive imbalance makes Vzz more positive, but uneven p orbitals, which aren't counted, often outweigh it.", "The gradient at Ir is less sure than the known error says.", "At Mg1, Mg2, Rh, Sn1 and Sn2, a coarser mesh of k-points may change the gradient by up to a quarter, or by 0.04 × 10²¹ V/m² where it is small.", "Where the asymmetry is near 1, Vzz's sign and axis say little."]}, "run_times": {"this_property": ["r²SCAN single point with electric field gradients (8 atoms, 2,520 k-points): 3.5 min on 4 vCPUs (Intel Xeon).", "r²SCAN single point with electric field gradients on a coarser k-mesh as a check (8 atoms, 1,152 k-points): 2.6 min on 4 vCPUs (Intel Xeon).", "r²SCAN single point (8 atoms, 576 k-points): 44 s on 4 vCPUs (AMD EPYC).", "Together these used 27 vCPU-minutes."]}}